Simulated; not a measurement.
{"formula": "CdSiN2", "space_group": "Pna2_1", "property": "Seebeck coefficient against doping and temperature", "of": {"carriers": "electrons"}, "method": {"name": "Boltzmann equation at a constant relaxation time, on HSE06's bands with spin–orbit coupling, as our own script fitted them to its levels and r²SCAN's", "program": "The DFT code and BoltzTraP2 26.3.1", "known_error": "In our only tests with gaps over 1 eV in r²SCAN, on three oxides and TiCoSb, whose gaps reach 2.2 eV, it fell short of all 14 measured coefficients, typically by a third."}, "notes": ["BoltzTraP2 interpolated the bands from 299 k-points that symmetry leaves distinct, and misses further points near the edges by about 2 meV.", "Each mass is that of one parabolic band with as many electrons and the same conductivity or Seebeck coefficient.", "The values without an axis are for grains of all orientations side by side.", "While one sign of carrier conducts, the coefficient depends on how the relaxation time changes with energy, and not on its length. The second set of values has scattering in proportion to the density of states, which in doped crystals missed measurements by more, nearly always falling short, and sometimes had the wrong sign.", "The highest power factor is sought among the dopings of 10¹⁷ to 10²¹ per cm³ that give the coefficient the carriers' own sign, and leave the Fermi level within 0.5 eV of the gap.", "Doping only moves the Fermi level in the static crystal's bands, which is crude at 10²¹ per cm³. Phonon drag and polarons are left out, and whether the crystal can be so doped or so heated isn't calculated.", "The remaining notes are on the crystal's structure and ground state.", "The gap in r²SCAN is typically 20 to 30% too narrow, by our tests."], "caution": "Some of these results are doubtful; see the notes after them.", "values": {"net_doping_per_cm3": [1e+18, 1e+19, 1e+20, 1e+21], "seebeck_coefficient_microvolt_per_K": {"300 K": [-356, -171, -49, null], "600 K": [-447, -253, -94, null], "900 K": [-501, -306, -132, null]}, "seebeck_coefficient_with_scattering_by_density_of_states_microvolt_per_K": {"300 K": [-305, -130, -27, null], "600 K": [-395, -205, -57, null], "900 K": [-447, -253, -86, null]}, "seebeck_coefficient_by_axis_microvolt_per_K": {"a": {"300 K": [-356, -171, -48, null], "600 K": [-446, -252, -93, null], "900 K": [-500, -304, -130, null]}, "b": {"300 K": [-356, -172, -50, null], "600 K": [-448, -254, -95, null], "900 K": [-502, -307, -133, null]}, "c": {"300 K": [-356, -171, -49, null], "600 K": [-447, -253, -94, null], "900 K": [-501, -305, -131, null]}}, "conductivity_over_relaxation_time_1e18_per_ohm_m_s": {"300 K": [0.08, 0.79, 7.2, null], "600 K": [0.077, 0.76, 7.1, null], "900 K": [0.074, 0.73, 6.9, null]}, "conductivity_over_relaxation_time_by_axis_1e18_per_ohm_m_s": {"a": {"300 K": [0.069, 0.68, 6.1, null], "600 K": [0.066, 0.65, 6.0, null], "900 K": [0.063, 0.62, 5.8, null]}, "b": {"300 K": [0.09, 0.89, 8.1, null], "600 K": [0.086, 0.86, 8.0, null], "900 K": [0.083, 0.82, 7.8, null]}, "c": {"300 K": [0.082, 0.81, 7.4, null], "600 K": [0.079, 0.78, 7.2, null], "900 K": [0.075, 0.75, 7.0, null]}}, "fermi_level_above_the_conduction_band_bottom_eV": {"300 K": [-0.04, 0.03, 0.21, null], "600 K": [-0.14, -0.01, 0.2, null], "900 K": [-0.26, -0.07, 0.18, null]}, "conductivity_mass_in_electron_masses": {"300 K": [0.35, 0.35, 0.39, null], "600 K": [0.37, 0.37, 0.4, null], "900 K": [0.38, 0.39, 0.41, null]}, "seebeck_mass_in_electron_masses": {"300 K": [0.34, 0.34, 0.36, null], "600 K": [0.35, 0.35, 0.36, null], "900 K": [0.35, 0.35, 0.37, null]}, "highest_power_factor_over_relaxation_time_1e10_W_per_m_K2_s": {"300 K": 2.4, "600 K": 6.6, "900 K": 12}, "doping_at_that_power_factor_per_cm3": {"300 K": 2e+19, "600 K": 5e+19, "900 K": 9e+19}, "seebeck_coefficient_at_that_power_factor_microvolt_per_K": {"300 K": -134, "600 K": -134, "900 K": -136}, "gap_of_these_bands_eV": 2.81}, "structure": {"cell": {"a": 5.379, "b": 6.714, "c": 5.25}, "sites": [["Cd", "4a", 0.0756, 0.1241, 0], ["Si", "4a", 0.0628, 0.6248, 0.0036], ["N", "4a", 0.0375, 0.5801, 0.3303], ["N", "4a", 0.1244, 0.1696, 0.4274]], "relaxed_in": "r²SCAN", "starting_structure": "a calculated one from the Alexandria database"}, "ground_state": {"method": "r²SCAN", "program": "dft", "energy_above_hull_meV_per_atom": 17, "magnetic_order": "none"}, "notes_on_the_results": {"notes": ["The bands are r²SCAN's, corrected by a fit to HSE06's own levels at 40 k-points. Near the edges the fit misses a point that is left out of it by about 2 meV, on average.", "The bands have a gap of 2.81 eV, against a gap of 1.98 eV in r²SCAN with spin–orbit coupling.", "Within 0.3 eV of their bottom, the conduction bands have minima at Γ (one valley).", "A null Seebeck coefficient at one doping is where the Fermi level would lie over 0.5 eV beyond the gap, which wasn't calculated.", "The remaining notes are on the crystal's structure and ground state.", "Learned potentials relaxed some other structures of this formula and put them higher, and DFT didn't calculate them, so one may still be lower."]}, "run_times": {"this_property": ["r²SCAN+SOC single point with band energies, 8 runs (16 atoms, 54 k-points): from 13 s (bands at 9 k-points) to 32 s (bands at 75 k-points) on 16 vCPUs (AMD EPYC), summing to 3.1 min.", "Gaussian-process model of a hybrid's correction to the bands, 3 runs: 2 to 3 s each on 4 vCPUs (AMD EPYC), summing to 7 s.", "HSE06+SOC single point with band energies, 2 runs (16 atoms, 24 k-points, light settings): 2.9 min (bands at 12 k-points) and 3.1 min (bands at 18 k-points) on 16 vCPUs (AMD EPYC).", "BoltzTraP2, band interpolation and Boltzmann transport (16 atoms, 14 bands, 299 irreducible k-points): 6 s on 4 vCPUs (AMD EPYC).", "BoltzTraP2, band interpolation and search for valleys (16 atoms, 14 bands, 299 irreducible k-points): 4 s on 4 vCPUs (AMD EPYC).", "Together these used 2.4 vCPU-hours."]}}